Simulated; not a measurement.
{"formula": "CaZnCo2F8", "space_group": "Cmmm", "property": "Bader charges", "method": {"name": "r²SCAN+U (U = 2.3 eV on Co), with Bader's analysis of the density", "program": "our DFT code", "known_error": "In our tests on over 100 crystals, our DFT code's and VASP's mean charges of an element differed by 0.01 e in the median, and by about 0.3 e at most, in perchlorates, where our DFT code's match a calculation with all the electrons."}, "notes": ["A Bader charge is not an oxidation state: in a salt it's usually smaller, and in an alloy it also counts how the atoms share the space.", "Our own script averages the atoms' charges, and gives any maximum of the density on a bond between two like atoms of a non-metal or metalloid to those atoms.", "The remaining notes are on the crystal's structure and ground state.", "In our tests on five chlorides and bromides, the gap in r²SCAN with a U was up to 1.5 eV too narrow. We have tested no fluoride, whose gap may be several eV too narrow.", "r²SCAN+U can choose the wrong magnetic order, or give one to a crystal that really has none."], "structure": {"cell": {"a": 6.764, "b": 6.857, "c": 6.523}, "sites": [["Ca", "2a", 0, 0, 0], ["Zn", "2d", 0, 0, 0.5], ["Co", "4l", 0, 0.5, 0.2588], ["F", "4i", 0, 0.3212, 0], ["F", "4j", 0, 0.3027, 0.5], ["F", "8o", 0.2025, 0, 0.2707]], "relaxed_in": "r²SCAN+U (U = 2.3 eV on Co)", "starting_structure": "a calculated one from the Alexandria database"}, "values": {"mean_charges_e": {"Ca": 1.68, "Zn": 1.53, "Co": 1.56, "F": -0.79}, "mean_basin_volumes_Å3": {"Ca": 11.4, "Zn": 8.7, "Co": 9.6, "F": 14.0}}, "ground_state": {"method": "r²SCAN+U", "program": "our DFT code", "energy_above_hull_meV_per_atom": 37, "magnetic_order": "antiferromagnetic"}, "run_times": {"this_property": ["Our DFT code, r²SCAN+U single point with Bader charges (24 atoms, 128 k-points, spin-polarised): 29 s on 16 vCPUs (AMD EPYC)."]}}